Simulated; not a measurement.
{"formula": "Sc6RhSb2", "space_group": "P-62m", "property": "optical response and colour of a metal", "method": {"name": "r²SCAN", "program": "dft", "known_error": "In our tests on 21 metals, its reflectance near 633 nm missed the measured one by 4 percentage points in the median, but by 19 to 28 in copper, TiN and AuAl₂, and in an earlier test by 38 in VN."}, "notes": ["The spectrum is that of independent particles, without local fields or spin–orbit coupling. The free electrons' damping isn't calculated, but taken as 0.1 eV. The transitions between bands are smeared by 0.1 eV, and their lifetimes, which would smooth peaks and dips, are left out.", "A reflectance is a flat surface's at normal incidence, and the colour is that of its mirror reflection in daylight. They and ε are means over polarisations. The film is free-standing and has that mean ε, and the sunlight is AM1.5G. The sphere is far smaller than the wavelength, and a value for a range is a mean over photon energy. The dip is the lowest clear local minimum from 390 to 750 nm, and its place is only rough.", "These are the figures of the magnetic order that is given, and can change much with that order. The plasma energy and colour can be far off if the moments are false.", "The lowest plasmon is taken as the first energy at which ε₁ rises through zero with an ε₂ under 2, or under 5 if that zero is sharp. The strongest peak of energy loss can lie far higher. Over 8 eV ε₁ often grazes zero, so the plasmon can be many eV wide, and another zero could have counted. Its energy hasn't been tested against measurement."], "caution": "The crystal's structure or ground state is in some doubt; see the notes after the results.", "structure": {"cell": {"a": 7.707, "c": 3.911}, "sites": [["Sc", "3f", 0.3971, 0, 0], ["Sc", "3g", 0.7603, 0, 0.5], ["Rh", "1a", 0, 0, 0], ["Sb", "2d", "1/3", "2/3", 0.5]], "relaxed_in": "r²SCAN", "starting_structure": "a calculated one from the Alexandria database"}, "values": {"unscreened_plasma_energy_of_free_electrons_eV": 2.01, "least_unscreened_plasma_energy_over_polarisations_eV": 1.42, "polarisation_of_plasmon_and_onset": "along c", "lowest_plasmon_eV": 14.78, "interband_onset_eV": null, "reflectance_percent": {"450 nm": 39, "550 nm": 36, "633 nm": 41, "650 nm": 42}, "permittivity_at_633_nm": {"ε1": 1.6, "ε2": 11}, "dip_in_reflectance": {"wavelength_nm": 520, "reflectance_percent": 35}, "interband_ε2": {"0.5 eV": 51, "0.75 eV": 35, "1 eV": 30, "1.25 eV": 29, "1.5 eV": 19, "2 eV": 11, "3 eV": 15, "5 eV": 7.7}, "colour_CIELAB": {"L*": 67, "a*": 6, "b*": -2, "C*": 6}, "sunlight_absorbed_by_an_opaque_piece_percent": 51, "daylight_through_a_10_nm_film_percent": 41, "width_of_hyperbolic_range_eV": 0.0, "absorption_of_a_small_sphere_in_water_um2_per_um3": {"400 to 700 nm": 15, "700 to 1350 nm": 6.9}, "mean_interband_ε2_from_800_to_2500_nm": 32}, "ground_state": {"method": "r²SCAN", "program": "dft", "energy_above_hull_meV_per_atom": 13, "magnetic_order": "ferromagnetic"}, "notes_on_the_results": {"notes": ["The free electrons' plasma energy is 2.01 eV (1.4 across c and 2.8 along c). The plasmon is given for light polarised along c, where the crystal conducts best. That polarisation's ε₁ first rises through zero at 0.45 eV, but with an ε₂ of 46 that is too damped to count as a plasmon. The lowest zero that is sharp, or has little loss, is the plasmon at 14.78 eV.", "Up to 8 eV, the mean ε₂ of the transitions between bands has a local peak of 14 at 3.0 eV. For light polarised along c, the ε₂ of the transitions between bands is already over 1 at 0.3 eV, the lowest energy that is looked at, so no onset is given. A clear window, in which it stays under 1 just above the plasmon, is looked for only where the plasmon lies under 5 eV.", "At 633 nm, depending on the polarisation, it reflects 43% across c and 36% along c, a contrast of 8 points by the unrounded values.", "Between 0.5 and 5 eV, a small sphere of it in water absorbs with its most prominent peak at 2.16 eV, where its cross-section for each volume is 16 μm² per μm³ and ε is 2.1 + 11i for the polarisation that absorbs most. By 5 eV that cross-section has risen further, to 60. The sphere's plasmon needs ε₁ near −3.5 and a small ε₂.", "From 5.31 eV to 5.61 eV, ε₁ is negative for one polarisation and positive for another, and that is the widest of several such stretches. But to count as hyperbolic it has to be larger in size than ε₂ in both, and no such range is 0.05 eV wide. Within that stretch it comes nearest at 5.52 eV, where ε is −0.51 + 8.1i across c and 0.46 + 8.5i along c.", "The remaining notes are on the crystal's structure and ground state.", "DFT often gives a metal weak moments that the real one lacks, so this one's may not be real."]}, "run_times": {"this_property": ["r²SCAN single point with independent-particle optics (9 atoms, 637 k-points, 152 bands, k·p interpolation between the k-points, spin-polarised): 83 s on 16 vCPUs (AMD EPYC)."]}}